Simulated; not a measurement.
{"formula": "Rh2B", "space_group": "Pnma", "property": "plasma frequency and Fermi velocity", "method": {"name": "r²SCAN", "program": "The DFT code and BoltzTraP2 26.3.1", "known_error": "In our tests on 28 metals, its plasma frequencies missed the measured ones by 13% in the median and were mostly too high, most of all in the magnets Fe and FeSn, at 1.7 and 2.6 times the measured."}, "notes": ["BoltzTraP2 interpolated the bands from 4380 irreducible k-points. The sums over the Fermi surface are at 300 K, without spin–orbit coupling. The plasma frequency is Drude's, unscreened. All electrons are taken to have one mean free path λ, which isn't calculated. Correlations that make electrons heavier are left out."], "caution": "The crystal's structure or ground state is in some doubt; see the notes after the results.", "structure": {"cell": {"a": 5.284, "b": 3.812, "c": 6.836}, "sites": [["Rh", "4c", 0.0017, 0.25, 0.1476], ["Rh", "4c", 0.1204, 0.25, 0.5989], ["B", "4c", 0.227, 0.25, 0.8979]], "relaxed_in": "r²SCAN", "starting_structure": "a calculated one from the Materials Project"}, "values": {"plasma_frequency_eV": 3.27, "rms_fermi_velocity_1e5_m_per_s": 2.51, "resistivity_times_mean_free_path_1e-16_ohm_m2": 12.8, "lowest_plasma_frequency_eV": 2.93, "highest_plasma_frequency_eV": 3.47, "resistivity_times_mean_free_path_along_best_axis_1e-16_ohm_m2": 11.3, "resistivity_times_mean_free_path_along_worst_axis_1e-16_ohm_m2": 16.2}, "ground_state": {"method": "r²SCAN", "program": "dft", "energy_above_hull_meV_per_atom": 83, "magnetic_order": "none"}, "notes_on_the_results": {"notes": ["The plasma frequency is 3.47 eV along b, 3.37 along a and 2.93 along c, with a root mean square of 3.27.", "The resistivity times λ is 11.3 × 10⁻¹⁶ Ω m² along b, 11.8 along a and 16.2 along c, with a harmonic mean of 12.8.", "The remaining notes are on the crystal's structure and ground state.", "The crystal lies 83 meV per atom above another structure of this formula, one from our own calculations in space group P2_1/m."]}, "run_times": {"this_property": ["r²SCAN single point with band energies, 14 runs (12 atoms, 320 k-points): from 10 s (bands at 105 k-points) to 23 s (bands at 648 k-points) on 16 vCPUs, summing to 3.8 min.", "BoltzTraP2, band interpolation and Boltzmann transport, 4 runs (12 atoms): from 5 s (10 bands, 105 irreducible k-points) to 20 s (11 bands, 1,692 irreducible k-points) on 4 vCPUs (AMD EPYC), summing to 35 s.", "BoltzTraP2, band interpolation and Boltzmann transport (12 atoms, 11 bands, 4,380 irreducible k-points): 65 s on 32 vCPUs (AMD EPYC).", "Together these used 98 vCPU-minutes."]}}